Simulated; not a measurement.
{"formula": "C18H10F6", "space_group": "P-1", "property": "spin–orbit splittings at the band edges", "method": {"name": "r²SCAN with spin–orbit coupling", "program": "dft", "known_error": "In our tests on 11 semiconductors with no atom heavier than tellurium, r²SCAN's split-off energies were typically 5% under the measured ones (in Carrier and Wei, arXiv:cond-mat/0403409), while its gaps are usually too narrow, and its spin splittings have had only one test against measurement (Sakano et al., arXiv:1205.3005)."}, "notes": ["The bands, and so the gap, were made self-consistent with spin–orbit coupling, with no atom moved.", "The crystal has an inversion, which with time reversal keeps every level twofold, so no band's spins are split.", "Coordinates of k are in the reciprocal axes of the conventional cell."], "caution": "The crystal's structure or ground state is in some doubt; see the notes after the results.", "values": {"r²SCAN_gap_without_the_coupling_eV": 1.45, "r²SCAN_gap_with_the_coupling_eV": 1.45, "valence_top_at": "zone-boundary point k = (0, 0.5, 0.5)", "conduction_bottom_at": "zone-boundary point k = (0, 0.5, 0.5)", "valence_spin_splitting_meV": 0, "valence_spin_splitting_coefficient_α_eV_Å": 0, "conduction_spin_splitting_meV": 0, "conduction_spin_splitting_coefficient_α_eV_Å": 0}, "structure": {"cell": {"a": 6.863, "b": 6.958, "c": 7.226, "alpha": 87.67, "beta": 79.6, "gamma": 78.7}, "sites": [["C", "2i", 0.0207, 0.3215, 0.2956], ["C", "2i", 0.0241, 0.2357, 0.9674], ["C", "2i", 0.1197, 0.2524, 0.1204], ["C", "2i", 0.1208, 0.1563, 0.785], ["C", "2i", 0.1866, 0.7019, 0.9921], ["C", "2i", 0.1869, 0.6207, 0.6799], ["C", "2i", 0.2956, 0.6294, 0.8218], ["C", "2i", 0.3215, 0.1106, 0.7153], ["C", "2i", 0.3997, 0.023, 0.5359], ["H", "2i", 0.0174, 0.1291, 0.696], ["H", "2i", 0.104, 0.3317, 0.4072], ["H", "2i", 0.2932, 0.9892, 0.4529], ["H", "2i", 0.431, 0.1391, 0.7963], ["H", "2i", 0.4579, 0.5846, 0.7997], ["F", "2i", 0.2865, 0.5544, 0.5103], ["F", "2i", 0.2899, 0.7146, 0.1314], ["F", "2i", 0.3213, 0.195, 0.0985]], "relaxed_in": "r²SCAN+rVV10", "starting_structure": "a measured one from the Crystallography Open Database"}, "ground_state": {"method": "r²SCAN+rVV10", "program": "dft", "energy_above_hull_meV_per_atom": 291, "magnetic_order": "none"}, "notes_on_the_results": {"notes": ["Without the coupling, neither edge is a threefold level that lies clear of the other bands, so no split-off energy is given.", "The remaining notes are on the crystal's structure and ground state.", "Its volume ends 6% smaller than in the measured structure from which it began. The calculation leaves out thermal and zero-point expansion.", "In our tests on crystals of molecules, so narrow a gap in r²SCAN+rVV10 was typically 25 to 40% narrower than HSE06's, which may itself be too narrow."]}, "run_times": {"this_property": ["r²SCAN single point, 2 runs (34 atoms): 5 s (36 k-points) and 12 s (140 k-points) on 16 vCPUs (AMD EPYC).", "r²SCAN single point with band energies, 4 runs (34 atoms, 36 k-points): from 6 s (bands at 15 k-points) to 12 s (bands at 140 k-points) on 16 vCPUs (AMD EPYC), summing to 32 s.", "r²SCAN+SOC single point with band energies (34 atoms, 36 k-points, with a search for the band edges over many further k-points): 16 s on 16 vCPUs (AMD EPYC).", "Together these used 17 vCPU-minutes."]}}